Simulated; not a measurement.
{"reaction": "PbH2 → Pb + H2", "what": "Reductive elimination of H–H from lead dihydride, in the gas", "about": "Each species is calculated as one uncharged molecule in vacuum, in its lowest form found, whatever its form in a real solid, liquid or vapour. Molecules are chosen to fill series, and some have never been made.", "series": ["Reductive elimination of H–H from MH2, in the gas"], "method": {"program": "The DFT code, in Gaussian basis sets, with all electrons and scalar relativity (X2C).", "structures": "Shapes, conformers and spins were searched with the learned potential OrbMol-v2. The lowest few of each spin were then relaxed in PBE0-D3(BJ), which also gave the harmonic vibrations. That used x2c-TZVPPall on C and H, and the energies' basis on other atoms.", "energies": "Single points on those structures, each with a search for lower electronic states, in x2c-TZVPPall (quadruple zeta from K on) with added diffuse functions, and with no counterpoise correction. Open shells are unrestricted, and so is a singlet where that lowers it. Each species has the spin that is lowest in ωB97M-V, which is the main method. ωB97M(2) is a double hybrid.", "CCSD(T)": "On restricted Hartree–Fock orbitals, in x2c-TZVPPall, plus MP2's change on going to x2c-QZVPPall with added diffuse functions. Hf to Hg instead have cc-pwCVTZ-PP and cc-pwCVQZ-PP, with core potentials. The valence is correlated, with any shells just under it, and the rest is frozen. It isn't extrapolated to a complete basis.", "thermal_terms": "An ideal gas at 1 bar, of rigid rotors with PBE0-D3(BJ)'s unscaled harmonic vibrations. The entropy of modes under about 100 cm⁻¹ is damped by Grimme's formula. Only one conformer counts, so entropies and free energies of floppy molecules are rough. All the methods share these terms, and the spin–orbit shift.", "charges_and_bond_orders": "Intrinsic charges and spin populations come from the DFT code's own form of intrinsic atomic orbitals, and bond orders are Wiberg–Mayer indices in similar orbitals.", "spin_orbit_coupling": "Its shift is that of self-consistent two-component PBE0, in a triple-zeta basis with spin–orbit core potentials on heavy atoms. A light degenerate radical has its first-order lowering instead, and a free F, Cl or Br atom has its hydride's shift plus that lowering (an atom's from the DFT code's built-in PBE atom)."}, "check_against_measurements": "This reaction counts as unchecked, as the check had too few cases like it. On 16 measured enthalpies of reductive elimination (of H2, CH4, SiH4 or a halogen, mostly from groups 13 and 14), ωB97M-V is off by a mean of 11 kJ/mol (3.7%), and passes the marks that were set beforehand.", "check_of_the_search": "Of 139 random reactions that were searched again, with 2.5 times the effort and other random starts, 0 of 263 species and 2 of 32 saddles came out over 4 kJ/mol lower. The largest fall in a barrier was 41 kJ/mol (13%). The reaction enthalpies moved by a mean of 0.1 kJ/mol (0.04%). That leaves out 1 whose repeat hadn't ended.", "doubts": ["Pb has a degenerate ground state, whose spin–orbit lowering (about 110 kJ/mol to first order) is treated only roughly, and may be missed in part or wholly. Every method shares that error."], "products_less_reactants": {"enthalpy_at_298_K_kJ_per_mol": {"ωB97M-V": -40.9, "PBE0-D3(BJ)": -38.5, "r²SCAN-D4": -44.3, "ωB97M(2)": -46.4, "CCSD(T)": -46.4}, "agreement": "The 5 values agree on its sign. They span 8 kJ/mol, or 19% of ωB97M-V's.", "its_parts_kJ_per_mol": {"ωB97M-V electronic energy": 48.7, "spin–orbit shift": -96.8, "PBE0-D3(BJ) zero-point energy": 2.6, "heating to 298 K": 4.7}, "PBE0-D3(BJ)_entropy_at_298_K_J_per_mol_K": 68, "ωB97M-V_Gibbs_energy_at_1_bar_kJ_per_mol": {"298 K": -61, "500 K": -76, "700 K": -91}, "D3(BJ)_dispersion's_part_of_PBE0's_value_kJ_per_mol": 2.1}, "barrier": {"path": "One step, in the reactant's spin, in which a hydrogen moves from the centre to the ligand, which leaves. No other mechanism was searched, and one may be faster. No saddle in the product's spin was searched, nor the crossing to it, so the real rate may be higher or lower by powers of ten.", "search": "It's the lowest found in 16 tries with the learned potential OrbMol-v2, refined in PBE0-D3(BJ). It was followed downhill to both sides in PBE0-D3(BJ) too.", "check_against_measurements": "This reaction counts as unchecked, as the check had too few cases like it. A check on 9 measured activation energies (of β-hydride elimination from alkyls of B, Al and Ga, and of the decay of SiH4, Si2H6 and GeH4) missed its marks, as only 5 gave a saddle in PBE0. With ωB97M-V added for such saddles, 9 of the same cases give one, and ωB97M-V is off by a mean of 10 kJ/mol (6.3%), and most on Si2H6, whose saddle lies under its products. Its changes between like molecules are 83% off, and too few are clear for a verdict.", "notes": ["The saddle is a singlet, and leads to products of that spin or to their complex. Reaching the triplet product needs a change of spin, and a saddle in that spin may lie lower."], "from_the_separate_reactants_to_the_saddle_without_tunnelling": {"enthalpy_at_298_K_kJ_per_mol": {"ωB97M-V": 93.4, "PBE0-D3(BJ)": 86.4, "r²SCAN-D4": 79.2, "ωB97M(2)": 92.8, "CCSD(T)": 88.8}, "agreement": "The 5 values agree on its sign. They span 14 kJ/mol, or 15% of ωB97M-V's.", "its_parts_kJ_per_mol": {"ωB97M-V electronic energy": 126.5, "spin–orbit shift": -26.4, "PBE0-D3(BJ) zero-point energy": -6.4, "heating to 298 K": -0.3}, "PBE0-D3(BJ)_entropy_at_298_K_J_per_mol_K": -4, "ωB97M-V_Gibbs_energy_at_1_bar_kJ_per_mol": {"298 K": 95, "500 K": 96, "700 K": 97}, "D3(BJ)_dispersion's_part_of_PBE0's_value_kJ_per_mol": -0.1}, "saddle_in_PBE0-D3(BJ)": {"imaginary_wavenumber_cm⁻¹": 1787, "breaking": [{"bond": "Pb–H", "length_Å": 1.935, "order": 0.75}, {"bond": "Pb–H", "length_Å": 1.933, "order": 0.75}], "forming": [{"bond": "H–H", "length_Å": 1.181, "order": 0.25}], "moving_hydrogen's_intrinsic_charge_e": -0.04, "centre's_intrinsic_charge_e": 0.07, "atoms_Å": "Pb 0.000 0.000 0.000; H -1.391 -1.287 -0.384; H -0.441 -1.584 -1.019"}}, "rates": {"method": "Transition-state theory for this one path, with no tunnelling or recrossing. It's capped where the step or its reverse would outrun the collisions of hard spheres 5 Å across. No saddle in the product's spin was searched, nor the crossing to it, so the real rate may be higher or lower by powers of ten. It's the forward rate alone, in the high-pressure limit, so a small molecule at a reactor's pressure can be far slower, and a surface far faster. The rates aren't checked against measurements, and an error of 10 kJ/mol changes one 8-fold at 300 °C. The methods share their entropies, whose error can be tenfold too, and isn't in the spread.", "200 °C": {"log10_of_the_rate_per_s": {"ωB97M-V": 2.4, "PBE0-D3(BJ)": 3.2, "r²SCAN-D4": 4.0, "ωB97M(2)": 2.5, "CCSD(T)": 2.9}, "spread_across_methods_in_powers_of_ten": 1.6, "in_ωB97M-V": {"set_by": "the saddle", "ΔH_kJ_per_mol": 93, "log10_of_the_prefactor_of_exp(−ΔH/RT)_per_s": 12.7}}, "300 °C": {"log10_of_the_rate_per_s": {"ωB97M-V": 4.3, "PBE0-D3(BJ)": 4.9, "r²SCAN-D4": 5.6, "ωB97M(2)": 4.4, "CCSD(T)": 4.7}, "spread_across_methods_in_powers_of_ten": 1.3, "in_ωB97M-V": {"set_by": "the saddle", "ΔH_kJ_per_mol": 92, "log10_of_the_prefactor_of_exp(−ΔH/RT)_per_s": 12.7}}, "400 °C": {"log10_of_the_rate_per_s": {"ωB97M-V": 5.6, "PBE0-D3(BJ)": 6.2, "r²SCAN-D4": 6.7, "ωB97M(2)": 5.7, "CCSD(T)": 6.0}, "spread_across_methods_in_powers_of_ten": 1.1, "in_ωB97M-V": {"set_by": "the saddle", "ΔH_kJ_per_mol": 92, "log10_of_the_prefactor_of_exp(−ΔH/RT)_per_s": 12.7}}}, "species": [{"species": "PbH2", "name": "lead dihydride", "formula": "H2Pb", "spin": "singlet", "spins_tried": ["singlet", "triplet"], "starts_relaxed": {"by the learned potential": 18, "by DFT, until clearly higher": 6}, "in_PBE0-D3(BJ)": {"bonds_to_the_centre": [{"ligand": "H", "count": 2, "distances_Å": {"Pb–H": 1.84}, "bond_order": 0.97, "relaxed_force_constant_N_per_m": 156, "ligand's_intrinsic_charge_e": -0.16}], "angles_degrees": {"H–Pb–H": [90]}, "centre's_charge_e": {"intrinsic": 0.32, "Bader": 0.74}, "dipole_moment_D": 1.43, "highest_filled_level_eV": -6.73, "orbital_gap_eV": 3.89, "zero_point_energy_kJ_per_mol": 23.8, "entropy_at_298_K_J_per_mol_K": 238, "strongest_harmonic_infrared_bands_[cm⁻¹,km/mol]": [[729, 49], [1623, 1054]], "atoms_Å": "Pb 0.000 0.000 0.000; H -1.639 -0.813 0.198; H 0.548 -1.363 -1.108"}}, {"species": "Pb", "name": "lead atom", "formula": "Pb", "spin": "triplet", "⟨S²⟩_in_ωB97M-V": 2.004, "spins_tried": ["singlet", "triplet"], "electronic_energies_of_other_low_spins_over_this_one_kJ_per_mol": {"broken-symmetry singlet (a mixture of spins, with ⟨S²⟩ = 1.01 in ωB97M-V)": {"ωB97M-V": 20.3, "PBE0-D3(BJ)": 26.5, "r²SCAN-D4": 22.1, "ωB97M(2)": 25.0}}, "in_PBE0-D3(BJ)": {"centre's_intrinsic_spin_population": 2.0, "dipole_moment_D": 0.0, "highest_filled_level_eV": -4.8, "orbital_gap_eV": 1.74, "zero_point_energy_kJ_per_mol": 0.0, "entropy_at_298_K_J_per_mol_K": 175, "atoms_Å": "Pb 0.000 0.000 0.000"}}, {"species": "H2", "name": "hydrogen", "formula": "H2", "smiles": "[H][H]", "spin": "singlet"}], "run_times": ["search over shapes, conformers and spins, with the learned potential OrbMol-v2, 2 runs (2 to 3 atoms): 10 to 13 s each on 4 vCPUs (AMD EPYC, Intel Xeon).", "PBE0-D3(BJ) relaxations and vibrations, in the DFT code, 3 runs (1 to 3 atoms): 3 to 122 s each on 4 vCPUs (AMD EPYC).", "single points in four functionals, with PBE0's charges and bond orders, in the DFT code, 5 runs (1 to 3 atoms): 10 to 68 s each on 4 vCPUs (AMD EPYC).", "PBE0 single points without and with spin–orbit coupling, in the DFT code, 4 runs (1 to 3 atoms): 3 to 17 s each on 4 vCPUs (AMD EPYC).", "CCSD(T) in a triple-zeta basis, and MP2 in a quadruple-zeta one, in the DFT code, 4 runs (1 to 3 atoms): 3 to 13 s each on 4 vCPUs (AMD EPYC).", "search for the saddle point, with the learned potential OrbMol-v2 (3 atoms): 36 s on 4 vCPUs (AMD EPYC).", "PBE0-D3(BJ) saddle search and vibrations, in the DFT code (3 atoms): 150 s on 4 vCPUs (AMD EPYC)."]}